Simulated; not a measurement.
{"formula": "Cr3SiB4", "space_group": "Pmmm", "property": "magnetocrystalline anisotropy and orbital moments", "method": {"name": "r²SCAN with spin–orbit coupling, in the projected form, by second variation, summed by tetrahedra", "program": "dft", "known_error": "On 20 ferromagnetic metals in our tests, given their measured structures and orders, it had the measured easy direction for 16 and the anisotropy constant within a factor of two for 10, but another order can reverse its sign. r²SCAN has no unique form for spins that can tilt. On 60 random magnets with small cells, in the DFT code but with smearing, older PAW data and coarser k-meshes, the spin–orbit part in its multicollinear form, which we trust less, differed from the projected form's by a median of 21%, and had the other sign for 6. In the projected form, second variation came within 10% of self-consistent runs for 56 of the 58 of those that had both."}, "notes": ["The anisotropy is for 0 K, and includes the dipolar energy. We haven't tested the orbital moments against measurements.", "The remaining notes are on the crystal's structure and ground state.", "r²SCAN puts the magnetic metals Cr, Fe and Co too low in energy beside many of their compounds, so one that has been made can seem unstable, most of all where that element is among its competing phases.", "r²SCAN can give a metal moments that are too large, or that the real one lacks, and can choose the wrong order."], "structure": {"cell": {"a": 2.947, "b": 2.927, "c": 7.747}, "sites": [["Cr", "1a", 0, 0, 0], ["Cr", "2r", 0, 0.5, 0.3144], ["Si", "1d", 0.5, 0, 0.5], ["B", "2s", 0.5, 0, 0.2287], ["B", "2t", 0.5, 0.5, 0.1111]], "relaxed_in": "r²SCAN", "starting_structure": "a calculated one from the Open Quantum Materials Database"}, "values": {"anisotropy_constant_MJ_per_m3": 0.043, "anisotropy_energy_meV_per_magnetic_atom": 0.018, "easy_axis": "a", "hard_axis": "b", "direction_is_clear_of_the_k_point_error": true, "orbital_moments_μB": {"spins along a": {"Cr1": -0.005}, "spins along c": {"Cr1": -0.008}}}, "ground_state": {"method": "r²SCAN", "program": "dft", "energy_above_hull_meV_per_atom": 36, "magnetic_order": "antiferromagnetic"}, "notes_on_the_results": {"notes": ["In the calculated order, spins are opposed in all of the Cr1–Cr1 pairs at 2.93 Å and in none at 2.95 Å. An element's sites are numbered as they come in the structure. The real crystal's pattern can be another.", "Spin–orbit coupling is added to the collinear state by second variation. In r²SCAN the spin moments within atomic spheres are Cr1 ±1.63 μB.", "The easiest direction is a. Spins along c cost 0.0178 meV per magnetic atom more, and along b, the hardest, 0.0564. The barrier between the first two is K = 0.043 MJ/m³, to within about 0.002 from the k-points and how they are summed.", "In meV per magnetic atom, the energy along c less that along a is made of +0.0056 from spin–orbit coupling in second variation with smearing, −0.0020 from removing the smearing and +0.0142 from the dipolar fields between the atoms (without a sample's shape). Half the change in each element's spin–orbit energy is Cr +0.0055, Si −0.0002, B +0.0001. That splits what two elements cause together equally between them, and would add up to the first part if second order were exact.", "Orbital moments are means over a site's atoms, projected on orthogonalised (Löwdin) atomic orbitals, in second variation, and positive where parallel to the atom's spin.", "The dipolar part is summed over the spin density of the run without spin–orbit coupling. It leaves out each atom's field on itself, taking an atom to be all the points that lie nearest to it. With touching spheres as the atoms, it would be +0.0135 meV per magnetic atom, in place of +0.0142.", "In its projected form, r²SCAN sees the spin density only along the direction that is being tested, so a tilt of the spins away from that direction has no exchange field.", "The finest k-mesh has 3,640 points. The directions' energies are summed on it by tetrahedra, which have no smearing but converge more slowly with the k-mesh. The density, the spin and orbital moments and the elements' shares have a Gaussian smearing of 0.1 eV. The PAW data and the cutoff, of 528 eV, are the defaults of the DFT code."]}, "run_times": {"this_property": ["r²SCAN single point (16 atoms, 455 k-points, spin-polarised): 26 s on 4 vCPUs (Intel Xeon).", "NumPy and SciPy, dipolar sum over the spin density: 5 s on 4 vCPUs (Intel Xeon).", "r²SCAN single point with force-theorem magnetic anisotropy, continued from the converged state (16 atoms, 455 k-points, 3,640-point k-mesh for the non-self-consistent bands, spin-polarised): 13 min on 4 vCPUs (Intel Xeon).", "Together these used 56 vCPU-minutes."]}}